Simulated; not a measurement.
{"formula": "Mg3PdPt2Ga3", "space_group": "P-62m", "property": "Bader charges", "method": {"name": "r²SCAN, with Bader's analysis of the density", "program": "our DFT code", "known_error": "In our tests on over 100 crystals, our DFT code's and VASP's mean charges of an element differed by 0.01 e in the median, and by about 0.3 e at most, in perchlorates, where our DFT code's match a calculation with all the electrons."}, "notes": ["A Bader charge is not an oxidation state: in a salt it's usually smaller, and in an alloy it also counts how the atoms share the space.", "Our own script averages the atoms' charges, and gives any maximum of the density on a bond between two like atoms of a non-metal or metalloid to those atoms.", "Electrons between the atoms, as in an electride, count as an atom's unless the density has a maximum there.", "The values leave out spin–orbit coupling."], "caution": "The crystal's structure or ground state is in some doubt; see the notes after the results.", "structure": {"cell": {"a": 7.222, "c": 3.255}, "sites": [["Mg", "3f", 0.386, 0, 0], ["Pd", "1a", 0, 0, 0], ["Pt", "2d", "1/3", "2/3", 0.5], ["Ga", "3g", 0.7172, 0, 0.5]], "relaxed_in": "r²SCAN", "starting_structure": "a calculated one from the Open Quantum Materials Database"}, "values": {"mean_charges_e": {"Mg": 1.62, "Pd": -1.28, "Pt": -1.93, "Ga": 0.1}, "mean_basin_volumes_Å3": {"Mg": 5.6, "Pd": 22.4, "Pt": 28.4, "Ga": 16.9}}, "ground_state": {"method": "r²SCAN", "program": "our DFT code", "energy_above_hull_meV_per_atom": 34, "magnetic_order": "none"}, "notes_on_the_results": {"notes": ["The remaining notes are on the crystal's structure and ground state.", "The crystal's relaxation moved far from the starting structure."]}, "run_times": {"this_property": ["Our DFT code, r²SCAN single point with Bader charges (9 atoms, 735 k-points): 29 s on 4 vCPUs (AMD EPYC)."]}}